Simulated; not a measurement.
{"formula": "HfZrBiSb", "space_group": "P-3m1", "property": "relaxed structure and formation energy", "method": {"name": "r²SCAN+rVV10", "program": "our DFT code"}, "notes": ["A learned potential took the relaxation's first steps, and DFT finished it. No distortion of lower symmetry was looked for, except any that an order of spins or orbitals brings, so the crystal may be unstable against one.", "The values with spin–orbit coupling rest on a further run, with no atom moved. All the others leave it out. In our tests on six compounds, our DFT code and VASP differed by 0.01 eV per atom on average in the coupling's effect on the formation energy.", "The hull is built from a list of measured and predicted phases of these elements, in the same method. Most of those were relaxed by a learned potential and then loosely by DFT, which in a few left the potential's cell as it was.", "In our tests the cohesive energies of 22 transition metals missed by 0.4 eV per atom on average, and a compound carries its elements' errors in proportion.", "Without spin–orbit coupling, which lowers free atoms of Tl, Pb, Bi and Po, the cohesive energy is too high.", "The states at the Fermi level are averaged over about 0.1 eV.", "A label such as Sb1 counts that element's sites, in the structure's order.", "Our list of phases has no other structure of this formula, so none was compared."], "structure": {"cell": {"a": 4.138, "c": 13.555}, "sites": [["Hf", "2d", "1/3", "2/3", 0.1133], ["Zr", "2d", "1/3", "2/3", 0.3854], ["Bi", "2d", "1/3", "2/3", 0.7528], ["Sb", "1a", 0, 0, 0], ["Sb", "1b", 0, 0, 0.5]], "relaxed_in": "r²SCAN+rVV10", "before_relaxation": {"source": "a calculated one from the Open Quantum Materials Database", "space_group": "P-3m1", "cell": {"a": 4.15, "c": 13.696}, "sites": [["Hf", "2d", "1/3", "2/3", 0.1133], ["Zr", "2d", "1/3", "2/3", 0.3859], ["Bi", "2d", "1/3", "2/3", 0.7527], ["Sb", "1a", 0, 0, 0], ["Sb", "1b", 0, 0, 0.5]]}}, "values": {"formation_energy_eV_per_atom": -0.513, "energy_above_hull_meV_per_atom": 72, "cohesive_energy_eV_per_atom": 5.01, "band_gap_eV": 0.0, "states_at_fermi_level_per_eV_per_atom": 0.35, "unenhanced_sommerfeld_coefficient_mJ_per_K2_per_mol_of_atoms": 0.83, "density_g_per_cm3": 9.92, "volume_Å3_per_atom": 25.13, "magnetic_order": "none", "formation_energy_with_spin_orbit_eV_per_atom": -0.502, "band_gap_with_spin_orbit_eV": 0.0, "states_at_fermi_level_with_spin_orbit_per_eV_per_atom": 0.33, "dimensions_of_bonding": 3, "is_polar": false, "nearest_neighbours_Å": {"Hf–Sb": 2.84, "Zr–Sb": 2.85, "Hf–Bi": 3.0}, "neighbours": {"Hf": "3 Sb at 2.84 Å, 3 Bi at 3.00 Å and 1 Zr at 3.69 Å", "Zr": "3 Sb at 2.85 Å, 3 Bi at 3.04 Å and 1 Hf at 3.69 Å", "Bi": "3 Hf at 3.00 Å and 3 Zr at 3.04 Å", "Sb1": "6 Hf at 2.84 Å [octahedron, angles 86 to 94°]", "Sb2": "6 Zr at 2.85 Å [octahedron, angles 87 to 93°]"}, "shortest_distances_of_other_pairs_Å": {"Hf–Hf": 3.89, "Zr–Zr": 3.92}, "lowest_mixture_of_other_formulas": [{"formula": "Zr3Bi2Sb", "space_group": "Cmcm", "share_of_atoms": 0.5, "formation_energy_eV_per_atom": -0.634, "structure_is_from": "our own calculations"}, {"formula": "HfSb", "space_group": "Cmcm", "share_of_atoms": 0.25, "formation_energy_eV_per_atom": -0.651, "structure_is_from": "the Materials Project"}, {"formula": "Hf3Bi2Sb", "space_group": "Cmcm", "share_of_atoms": 0.25, "formation_energy_eV_per_atom": -0.42, "structure_is_from": "our own calculations"}], "energy_above_that_mixture_meV_per_atom": 72}, "notes_on_the_results": {"notes": ["The formation energy is relative to hcp Hf, ω-Zr (lower in r²SCAN+rVV10 than its usual form), rhombohedral Bi and rhombohedral Sb.", "No lower state came from starting with parallel or opposed spins."], "on_the_method": {"known_error": "On compounds with a large volume per atom in our tests, it missed measured formation enthalpies by 0.06 eV per atom and volumes by 1.7% on average. Its competing phases and elements may have used any of our builds. Put on one zero, their energies agreed within 0.13 meV per atom in nine of ten, but about one magnetic run in fifty ended in another state."}}, "run_times": {"relaxation_and_ground_state": ["The learned potential PET-MAD, first guess at the structure, which DFT may not use (8 atoms): 9 s on 4 vCPUs (Intel Xeon).", "Our DFT code, r²SCAN+rVV10 single point, 9 runs (8 atoms): from 13 s (300 k-points, light settings) to 33 s (576 k-points) on 4 vCPUs (Intel Xeon), summing to 2.9 min.", "Our DFT code, r²SCAN+rVV10 single point, 3 runs (16 atoms, spin-polarised, light settings): from 13 s (150 k-points) to 43 s (144 k-points) on 16 vCPUs, summing to 86 s.", "Our DFT code, r²SCAN+rVV10 relaxation (8 atoms, 225 k-points, 5 steps): 11 s on 16 vCPUs (Intel Xeon).", "Our DFT code, r²SCAN+rVV10 single point with band energies (8 atoms, 225 k-points, bands at 146 k-points): 6 s on 16 vCPUs (AMD EPYC).", "Our DFT code, r²SCAN+rVV10 single point with density of states (8 atoms, 144 k-points, 1,152-point k-mesh for the density of states): 14 s on 16 vCPUs (Intel Xeon).", "Our DFT code, r²SCAN+rVV10+SOC single point with density of states (8 atoms, 144 k-points, 1,152-point k-mesh for the density of states): 15 s on 16 vCPUs (AMD EPYC).", "Together these used 48 vCPU-minutes."]}}